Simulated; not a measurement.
{"fragment": "cyclo[C(CH3)CH2CH2CH2CH]", "formula": "C6H10", "face": "Ir(211)", "about": "Part of a network of reactions for the thermal atomic layer deposition of Ir on itself. The slab was cut from the crystal at rev-vdW-DF2's lattice (a = 3.859 Å), and is 8.5 Å thick, with its lowest 50% of atoms held. It has (111) terraces three atoms wide, between (100) steps. In rev-vdW-DF2's tests of this slab with Cl, CO and an adatom, a finer k-mesh than the energies' moved an energy of adsorption by up to 0.008 eV (0.4%), a wider cell (where the site was the same) by 0.009 eV (0.5%), and more held layers by 0.02 eV (1.2%), where the percentages are of those energies' mean size.", "method": "Plane-wave PAW DFT. rev-vdW-DF2 made the structures and vibrations, from starts that learned potentials proposed, and r²SCAN+rVV10, optB88-vdW and RPBE are single points on those structures. optB88-vdW is close kin to rev-vdW-DF2, so their agreement shows little, and RPBE has no dispersion, so it binds large fragments too weakly. A star marks what is adsorbed. Each fragment is alone in its cell on a clean face, where a film that grows is crowded and rough. Energies are electronic, with no zero-point energy unless they say so. The slab is Ir72, with its lowest 36 atoms held, in a cell of 1.09 nm² by 25 Å, with a dipole correction. Its k-mesh is 2×2 shifted for structures and 3×3 shifted for energies, which are extrapolated from a Gaussian smearing of 0.2 eV. Each energy had a search for lower electronic states. rev-vdW-DF2's also tested for a magnet, and the other methods have spin only where it found one. Free molecules and solids were relaxed in rev-vdW-DF2 too, in cells and meshes of their own, and each method has one cutoff for them and the slab. Atoms count as bonded within 1.22 times the sum of their covalent radii plus 0.1 Å, and hollows of different stacking aren't told apart. Wavenumbers are with the slab held still, so by the reduced mass the stretch of a bond to one of its atoms is too low, by up to about half where that atom is much the lighter.", "search": "The learned potential PET-MAD relaxed 112 starts, which were made by docking it at random sites. It then tried 96 changes to the lowest. Another learned potential relaxed 144 more starts. DFT relaxed 5 of the proposed structures.", "known_errors": ["Against 9 binding energies of H, O and small molecules on Ru, Rh and Ir, derived from measurements, the mean absolute error was 0.33 eV (29% of the mean size) in rev-vdW-DF2, 0.49 (43%) in r²SCAN+rVV10, 0.33 (29%) in optB88-vdW and 0.29 (25%) in RPBE. In rev-vdW-DF2, all of them were too strong. RPBE's error is mostly that of NH₃ and two alkanes, which it binds too weakly or not at all. In rev-vdW-DF2, 7 differences between them of over 0.2 eV (0.61 on average) were 25% off, and 100% had the right sign. So rev-vdW-DF2 missed our pass mark (0.2 eV and 25%, with differences under 50% off and 85% right in sign). Trends between faces are barely tested. No measured case had a halogen, a precursor or a large ligand, or was on Mo or a compound.", "A random 75 early fragments were searched again, about three times as hard and from another seed. In rev-vdW-DF2 that found a state over 0.1 eV lower (3% of a mean formation energy) in 6 of them, by at most 0.8 eV. The larger ones among them had had about 50 to 65 starts on PET-MAD, where later ones have 112."], "adsorption_energy_eV": {"reaction": "cyclo[C(CH3)CH2CH2CH2CH](g) → cyclo[C(CH3)CH2CH2CH2CH]*", "rev-vdW-DF2": -2.24, "r²SCAN+rVV10": -2.64, "optB88-vdW": -2.19, "RPBE": -0.86, "range": "1.78 eV, 90% of their mean size (0.45 eV without RPBE)", "signs": "agree"}, "formation_energy_eV": {"reaction": "6 CH4(g) → cyclo[C(CH3)CH2CH2CH2CH]* + 7 H2(g)", "rev-vdW-DF2": 3.01, "r²SCAN+rVV10": 3.3, "optB88-vdW": 3.06, "RPBE": 5.12, "range": "2.11 eV, 58% of their mean size (0.29 eV without RPBE)", "signs": "agree"}, "desorption": {"about": "Whole, by detailed balance with an ideal gas, assuming that every collision sticks with no barrier, on 15 sites a nm². It may react sooner. The adsorbate's atoms vibrate harmonically on a rigid slab, with imaginary modes and those under 50 cm⁻¹ raised to that, which understates the entropy of what is loosely bound.", "°C": [200, 300, 400], "rev-vdW-DF2_zero_point_change_on_adsorbing_eV": -0.03, "free_energy_of_adsorption_at_10_Pa_eV": {"rev-vdW-DF2": [-0.9, -0.62, -0.34], "r²SCAN+rVV10": [-1.3, -1.02, -0.74], "optB88-vdW": [-0.85, -0.57, -0.29], "RPBE": [0.48, 0.76, 1.04]}, "log10_rate_constant_per_s": {"rev-vdW-DF2": [-5.6, -1.5, 1.3], "r²SCAN+rVV10": [-9.9, -5.1, -1.7], "optB88-vdW": [-5.1, -1.1, 1.7], "RPBE": [9.1, 10.6, 11.7], "range": [19.0, 15.7, 13.4], "range_without_RPBE": [4.8, 4.0, 3.4]}}, "in_rev-vdW-DF2": {"bonded": "C to 1 Ir; C to 2 Ir; H to 1 Ir", "bonds_to_the_slab_Å": {"C5–Ir(s)": [2.15], "C6–Ir(s)": [2.2, 2.29], "H7–Ir(s)": [1.93]}, "own_bonds_Å": {"C1–C5": 1.51, "C5–C6": 1.47, "C6–H7": 1.17, "C6–C8": 1.52, "C8–C11": 1.54, "C5–C14": 1.53, "C11–C14": 1.54}, "bader_charge_e": -0.06, "bader_charges_e": {"C1": 0.03, "C5": -0.07, "C6": -0.21, "C8": 0.04, "C11": 0.03, "C14": 0.04}, "work_function_eV": {"clean": 5.53, "with_it": 4.7}, "d_band_centre_of_the_bonded_atoms_when_clean_eV": -1.9, "largest_move_of_a_slab_atom_Å": 0.09, "wavenumbers_cm-1": "54 79 86 167 189 212 246 255 339 378 474 552 602 775 831 833 868 889 934 968 995 1032 1049 1078 1127 1163 1190 1197 1233 1269 1291 1312 1352 1407 1412 1417 1428 1432 2267 2886 2899 2903 2930 2941 2962 2963 2996 3003", "poses_and_their_eV_above_it_on_the_structures_mesh": [["C to 1 Ir; C to 2 Ir; H to 1 Ir", 0.0], ["C to 1 Ir; C to 2 Ir; H to 1 Ir", 0.05], ["C to 1 Ir (×2)", 0.11], ["C to 1 Ir (×2); H to 1 Ir", 0.13], ["C to 1 Ir (×2); H to 1 Ir", 0.14]], "structure_Å": "C1 0.00 0.00 2.65; H2 0.20 -0.21 3.72; H3 -1.07 0.23 2.56; H4 0.20 -0.91 2.07; C5 0.85 1.16 2.21; C6 2.24 1.01 1.76; H7 2.64 -0.07 1.92; C8 3.08 2.15 2.31; H9 3.58 1.79 3.23; H10 3.87 2.50 1.63; C11 2.04 3.24 2.65; H12 2.38 3.91 3.45; H13 1.85 3.85 1.75; C14 0.78 2.45 3.02; H15 0.80 2.16 4.10; H16 -0.16 3.00 2.86; Ir(s) 0.89 1.49 0.08; Ir(s) 3.06 -0.27 0.05"}, "run_times": ["a search for a fragment's poses with the learned potential PET-MAD (88 atoms): 521 s on 16 vCPUs (AMD EPYC).", "relaxations with a learned potential, and not DFT (88 atoms): 23 s on one shared H100.", "rev-vdW-DF2 relaxation of a slab, 6 runs (72 to 88 atoms): 37 to 448 s each on 16 vCPUs (AMD EPYC, Intel Xeon).", "rev-vdW-DF2 single point on a slab, with a search for lower electronic states, 3 runs (72 to 88 atoms): 23 to 563 s each on 16 vCPUs (AMD EPYC, Intel Xeon).", "r²SCAN+rVV10 single point on a slab, with a search for lower electronic states, 2 runs (72 to 88 atoms): 120 to 208 s each on 16 vCPUs (AMD EPYC).", "optB88-vdW single point on a slab, with a search for lower electronic states, 2 runs (72 to 88 atoms): 48 to 59 s each on 16 vCPUs (AMD EPYC).", "RPBE single point on a slab, with a search for lower electronic states, 2 runs (72 to 88 atoms): 37 to 169 s each on 16 vCPUs (AMD EPYC, Intel Xeon).", "rev-vdW-DF2 force constants of an adsorbate by finite differences in the DFT code, 3 runs (88 atoms): 532 to 688 s each on 16 vCPUs (AMD EPYC, Intel Xeon)."]}